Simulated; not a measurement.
{"step": "SiH2Br* → SiHBr* + H*", "face": "TiSi(210)", "about": "Part of a network of reactions for the thermal atomic layer deposition of TiSi on itself. The slab was cut from the crystal at rev-vdW-DF2's lattice (a = 6.520, b = 3.632, c = 4.994 Å), and is 8.2 Å thick, with its lowest 56% of atoms held and Si outermost. In rev-vdW-DF2 it had the lowest surface energy of 38 endings of 9 low-index faces that aren't polar, each in its smallest cell, at chemical potentials midway between those of the film's equilibria with its two neighbouring solids. In rev-vdW-DF2's tests of this slab with Cl, CO and an adatom, a finer k-mesh than the energies' moved an energy of adsorption by up to 0.005 eV (0.3%), a wider cell (where the site was the same) by 0.006 eV (0.4%), and more held layers by 0.03 eV (1.6%), where the percentages are of those energies' mean size.", "method": "Plane-wave PAW DFT in our DFT code. rev-vdW-DF2 made the structures and vibrations, from starts that learned potentials proposed, and r²SCAN+rVV10, optB88-vdW and RPBE are single points on those structures. optB88-vdW is close kin to rev-vdW-DF2, so their agreement shows little, and RPBE has no dispersion, so it binds large fragments too weakly. A star marks what is adsorbed. Each fragment is alone in its cell on a clean face, where a film that grows is crowded and rough. Energies are electronic, with no zero-point energy unless they say so. The slab is Ti32Si32, with its lowest 36 atoms held, in a cell of 0.97 nm² by 25 Å, with a dipole correction. Its k-mesh is 2×2 shifted for structures and 3×3 shifted for energies, which are extrapolated from a Gaussian smearing of 0.2 eV. Each energy had a search for lower electronic states. rev-vdW-DF2's also tested for a magnet, and the other methods have spin only where it found one. Wavenumbers are with the slab held still, so by the reduced mass the stretch of a bond to one of its atoms is too low, by up to about half where that atom is much the lighter. Reactants and products are each at their lowest found, and apart, from runs that aren't among those timed here. Atoms count as bonded within 1.22 times the sum of their covalent radii plus 0.1 Å, and hollows of different stacking aren't told apart.", "search": "The learned potential PET-MAD began 18 scans and 40 guesses with the bonds half made, and refined the lowest, which it also tried at 24 other places. Another learned potential climbed from 32 copies of the lowest tops. DFT tried 2 of the lowest paths, and a lower one may exist. Moves between sites and conformers are taken to be faster than the step. One calculator jumped between all these structures, which is the likely cause of any warning on its trajectory's energy.", "known_errors": ["Against 15 barriers of small molecules on Ru, Rh, Ir and NiAl, derived from measurements (three are those of functionals that match molecular beams, one of them RPBE), the mean absolute error was 0.41 eV (46% of the mean size) in rev-vdW-DF2, 0.50 (55%) in r²SCAN+rVV10, 0.35 (39%) in optB88-vdW and 0.16 (18%) in RPBE. On average rev-vdW-DF2 put the 7 from the gas 0.56 eV (77%) too low, the 5 splittings on the surface 0.29 eV (31%) too low and the 3 recombinations 0.28 eV (22%) too high. In rev-vdW-DF2, 29 differences between them of over 0.2 eV (0.87 on average) were 58% off, and 86% had the right sign. So rev-vdW-DF2 missed our pass mark (0.2 eV and 25%, with differences under 50% off and 85% right in sign). RPBE met it. Trends between faces are barely tested. No measured case had a halogen, a precursor or a large ligand, or was on Mo or a silicide.", "A random 162 steps were searched again on PET-MAD alone, about three times as hard and from another seed. In rev-vdW-DF2 its top was over 0.1 eV lower (about 14% of a typical barrier) in 24, and that much higher in 11. Only 10 of the lower ones were converged saddles that lead to the products, and those were at most 0.5 eV lower.", "As a test of the program alone, VASP made r²SCAN+rVV10 single points on the same structures for 1099 steps of smaller fragments without spin. Its barriers differed from our DFT code's by a mean 0.004 eV (0.6% of their mean size), and by at most 0.03."], "outcome": "The top is a saddle that was converged on DFT's forces, with a negative curvature along its mode. DFT relaxations from its two sides gave the structures before and after it. Those could stop at 0.05 eV/Å, so either may be a shelf and no true minimum.", "top_above_the_reactants_eV": {"rev-vdW-DF2": 0.37, "r²SCAN+rVV10": 0.36, "optB88-vdW": 0.43, "RPBE": 0.36, "range": "0.07 eV, 18% of their mean size (0.07 eV without RPBE)"}, "reaction_energy_eV": {"rev-vdW-DF2": 0.06, "r²SCAN+rVV10": 0.13, "optB88-vdW": 0.14, "RPBE": 0.21, "range": "0.15 eV, 111% of their mean size (0.08 eV without RPBE)", "signs": "agree"}, "rates": {"about": "By transition-state theory, at kT/h over the highest in free energy of the top and the two sides, with no tunnelling, diffusion or count of equivalent paths. Where two fragments meet, a constant is per site, and is to be multiplied by both coverages. The adsorbate's atoms vibrate harmonically on a rigid slab, with imaginary modes and those under 50 cm⁻¹ raised to that, which understates the entropy of what is loosely bound.", "°C": [200, 300, 400], "forward": {"rev-vdW-DF2_zero_point_change_to_the_top_eV": -0.08, "rev-vdW-DF2_prefactor_over_the_top_at_300_°C_per_s": "8.4e+12", "log10_rate_constant_per_s": {"rev-vdW-DF2": [9.8, 10.4, 10.8], "r²SCAN+rVV10": [9.9, 10.5, 10.9], "optB88-vdW": [9.2, 9.9, 10.4], "RPBE": [9.9, 10.5, 10.9], "range": [0.7, 0.6, 0.5], "range_without_RPBE": [0.7, 0.6, 0.5]}}, "backward": {"rev-vdW-DF2_zero_point_change_to_the_top_eV": -0.05, "rev-vdW-DF2_prefactor_over_the_top_at_300_°C_per_s": "1.3e+13", "log10_rate_constant_per_s": {"rev-vdW-DF2": [10.3, 10.8, 11.2], "r²SCAN+rVV10": [11.1, 11.6, 11.8], "optB88-vdW": [10.5, 11.0, 11.4], "RPBE": [11.9, 12.2, 12.4], "range": [1.6, 1.4, 1.2], "range_without_RPBE": [0.8, 0.8, 0.6]}}}, "in_rev-vdW-DF2": {"apart": {"SiH2Br*": "Si to 1 Si and 2 Ti; H to 1 Ti; Br to 1 Ti", "H*": "H to 1 Si and 2 Ti", "SiHBr*": "Si to 1 Si and 2 Ti; H to 1 Ti; Br to 1 Ti"}, "along_the_path": {"before": {"eV_against_the_top_on_the_structures_mesh": -0.18, "parting_Si1–H2_Å": 1.58, "bonded": "Si to 1 Si and 2 Ti; H to 1 Ti; Br to 1 Ti"}, "top": {"eV_against_the_top_on_the_structures_mesh": 0.0, "parting_Si1–H2_Å": 2.02, "bonded": "Si to 1 Si and 2 Ti; H to 1 Ti; Br to 1 Ti"}, "after": {"eV_against_the_top_on_the_structures_mesh": -0.14, "parting_Si1–H2_Å": 2.64, "bonded": "Si to 1 Si and 2 Ti; H to 1 Si and 2 Ti; Br to 1 Ti"}}, "at_the_top": {"bonds_to_the_slab_Å": {"Si1–Si(s)": [2.4], "Si1–Ti(s)": [2.44, 2.98], "H2–Ti(s)": [1.84], "Br4–Ti(s)": [2.69]}, "own_bonds_Å": {"Si1–H3": 1.5, "Si1–Br4": 2.4}, "bader_charge_e": -0.66, "bader_charges_e": {"Si1": 0.94, "H2": -0.37, "H3": -0.61, "Br4": -0.62}, "work_function_eV": {"clean": 4.59, "with_it": 4.5}, "d_band_centre_of_the_bonded_atoms_when_clean_eV": 1.05, "largest_move_of_a_slab_atom_Å": 0.21, "wavenumbers_cm-1": "709i 51 65 112 224 257 317 462 469 680 1357 2106", "structure_Å": "Si1 0.00 0.00 1.43; H2 -1.43 1.25 0.75; H3 0.67 0.38 2.72; Br4 -1.44 -1.69 2.35; Ti(s) -0.47 0.92 -0.79; Ti(s) -1.04 -2.23 -0.26; Si(s) 1.41 -1.31 0.01"}}, "run_times": ["a search for a fragment's poses with the learned potential PET-MAD (68 atoms): 142 s on 16 vCPUs (AMD EPYC).", "a search for a step's saddles with the learned potential PET-MAD (68 atoms): 737 s on 16 vCPUs (AMD EPYC).", "rev-vdW-DF2 search for a saddle and its ends in our DFT code, with the learned potential PET-MAD choosing the steps (68 atoms): 541 s on 16 vCPUs (Intel Xeon).", "rev-vdW-DF2 relaxation of a slab in our DFT code (64 atoms): 52 s on 16 vCPUs (Intel Xeon).", "rev-vdW-DF2 single point on a slab in our DFT code, with a search for lower electronic states, 3 runs (64 to 68 atoms): 60 to 518 s each on 16 vCPUs (AMD EPYC, Intel Xeon).", "r²SCAN+rVV10 single point on a slab in our DFT code, with a search for lower electronic states, 2 runs (64 to 68 atoms): 101 to 346 s each on 16 vCPUs (AMD EPYC, Intel Xeon).", "optB88-vdW single point on a slab in our DFT code, with a search for lower electronic states, 2 runs (64 to 68 atoms): 69 to 72 s each on 16 vCPUs (Intel Xeon).", "RPBE single point on a slab in our DFT code, with a search for lower electronic states, 2 runs (64 to 68 atoms): 32 to 34 s each on 16 vCPUs (AMD EPYC, Intel Xeon).", "searches for saddles and their ends with a learned potential, and not DFT (68 atoms): 15 s on one shared H100.", "rev-vdW-DF2 force constants of an adsorbate by finite differences in our DFT code (68 atoms): 214 s on 16 vCPUs (AMD EPYC)."]}